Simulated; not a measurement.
{"material": "amorphous SiO₂/largely crystalline HfO₂ with an oxide layer of 75% Ta and 25% Y", "family": "dipole layers between amorphous silica and largely crystalline hafnia", "design": {"dopant": "Ta", "codopant": "Y", "share": 25}, "added_cations_1e14_per_cm2": {"Ta": 5.44, "Y": 1.81}, "method": "Learned potentials made this structure. NEP89 quenched the two films, and PET-MAD relaxed them, and then, with every mass set to 25 u, melted the middle of the stack at 5000 K, held it at 3200 K for 4.5 ps, cooled it to 1400 K in 9 ps and then to 100 K, and relaxed it. r²SCAN at 500 eV (PAW, Γ point, dipole correction) then relaxed it for up to 12 steps, towards 0.12 eV/Å. Atoms tagged 0 stayed where the potentials put them, and those tagged 2 moved as one body. The undoped stacks' and crystalline oxides' values were calculated beforehand in the DFT code, with the same PAW files. A threshold shift is the vacuum step of a blank, which is the same stack with a layer of HfO₂, less this stack's.", "check_against_measurements": "This method missed its check: for six elements, differences between mean shifts were 0.32 V off, where 0.25 was allowed and predicting no change gives 0.44. That supports a large change's direction, and not its size. The other quantities are unchecked. Measured with Y alone, in other stacks: −0.14 V for 0.1 nm of its oxide, and −0.22 V for 0.7 nm (Zheng et al., IEEE Transactions on Electron Devices, 2022).", "limits": "There is no silicon channel, gate metal or fixed charge, and the layer was put at the interface by hand. The potentials have no explicit long-range electrostatics. PET-MAD's energies favour large dipoles more than r²SCAN's do, so it probably exaggerates differences between layers. The slab's free faces can set its gap. The melt's height is fixed by an assumed volume for each oxide, which the added thickness mostly repeats.", "note": "This is one small glass. Its step scatters from glass to glass by 0.6 to 1.2 V, depending on the layer, so only the mean of many is a prediction. A state's shares are as the DFT code divides it among the atoms, and another division would give other shares.", "zero_of_the_shifts": "The blank only adds HfO₂ to HfO₂, which should shift nothing, yet its vacuum step lies 0.26 ± 0.05 V from that of the stack with no layer, for an unknown cause. So the zero of these shifts is unsure by about that much, and those from the blank were mostly more negative than the measured ones. This layer's mean shift is negative from the blank and positive from the stack with no layer, so the calculation doesn't show which way it moves a threshold.", "threshold_shift_of_all_cells_V": {"mean": -0.207, "standard_error": 0.069, "cells": 126, "mean_from_the_stack_with_no_layer": 0.056}, "r2SCAN": {"vacuum_step_hafnia_less_silica_eV": -2.667, "slab_gap_eV": 3.459, "highest_filled_state_shares": {"O": 0.94, "Si": 0.0, "Hf": 0.02, "Ta": 0.02, "Y": 0.03}, "lowest_empty_state_shares": {"O": 0.38, "Si": 0.0, "Hf": 0.48, "Ta": 0.14, "Y": 0.0}, "threshold_shift_V": 1.205, "largest_force_left_eV_per_angstrom": 0.133, "dopants": {"Ta": {"effective_coordination_number": 4.72, "oxygen_bond_angstrom": 1.92, "share_of_its_oxygens_on_Si": 0.21, "share_of_its_oxygens_on_Hf": 0.61}, "Y": {"effective_coordination_number": 4.46, "oxygen_bond_angstrom": 2.205, "share_of_its_oxygens_on_Si": 0.6, "share_of_its_oxygens_on_Hf": 0.1}}, "Si_O_Si_bridges": 43, "oxygens_on_one_Si": 10, "O_O_bonds": 0}, "structure_from_the_learned_potentials": {"cell_angstrom": [10.5, 10.5, 30.0], "elements": "O Si O O O O O O O O O O O Si Si Si O O Si Si O O O O Si Si O Si Si O Si O Si O O O O Si O Si Si O O O Si O O O O O Si O O O O O O O Si O Si O Si O O Si Si Si Si O O O Hf O O Hf Hf O O O O O O O O O O O O Hf O O O Hf O Hf O O O O O O Hf O Hf O O Hf Hf Hf O O Hf O O O Hf Hf O O O O Hf O Hf Hf O Hf O Hf O Hf O O Hf Hf O O O Hf O O O Hf O O O Ta O Ta O O Y O Ta O O Y O O O O O O O Ta Ta O O Ta", "tags": "01100111000100001100110111110001100100111000001010010110000111100011001111121122222111212221111211212221112211212222112211212122112221122211121211111111111111111111111111", "positions_angstrom": [[9.02, 7.674, 6.254], [8.253, 6.76, 12.1], [3.867, 6.339, 20.65], [6.569, 7.898, 8.864], [5.704, 0.952, 7.905], [4.232, 8.257, 13.441], [6.745, 6.604, 12.717], [2.603, 1.467, 10.221], [7.184, 9.766, 6.316], [5.627, 4.313, 5.688], [6.888, 3.154, 7.572], [0.626, 5.144, 12.484], [9.786, 10.264, 6.213], [10.114, 6.482, 6.592], [3.222, 9.884, 6.534], [6.782, 3.162, 5.944], [8.618, 5.192, 11.918], [0.834, 2.844, 14.895], [4.653, 4.762, 6.953], [9.652, 3.538, 6.228], [5.585, 5.946, 10.524], [1.076, 1.597, 17.36], [3.261, 10.345, 8.086], [5.754, 2.641, 9.944], [5.664, 5.492, 12.107], [2.1, 7.884, 9.99], [1.703, 9.453, 9.833], [1.303, 2.938, 16.433], [9.175, 4.836, 8.85], [6.327, 1.685, 5.454], [5.993, 0.391, 6.381], [7.593, 10.066, 10.386], [4.021, 8.965, 12.006], [0.166, 2.249, 6.087], [3.303, 5.57, 6.529], [9.867, 2.776, 12.222], [5.41, 5.811, 7.919], [2.508, 6.942, 6.946], [3.493, 7.944, 10.855], [5.823, 2.57, 11.543], [7.827, 8.697, 9.58], [2.224, 7.022, 8.538], [3.272, 8.268, 6.453], [9.987, 6.098, 8.184], [8.67, 9.215, 6.744], [1.891, 0.118, 5.912], [8.313, 7.597, 10.693], [4.352, 3.371, 7.79], [6.751, 1.378, 12.046], [10.084, 5.055, 5.781], [0.534, 0.724, 6.616], [10.057, 4.312, 10.095], [1.067, 7.062, 6.234], [3.055, 10.269, 12.195], [6.303, 3.962, 12.141], [8.748, 9.251, 8.366], [8.274, 3.358, 5.372], [9.363, 3.619, 7.811], [5.638, 2.512, 8.378], [4.287, 2.265, 12.072], [6.847, 10.264, 11.808], [0.245, 9.249, 20.877], [9.942, 4.3, 11.703], [4.597, 10.316, 5.814], [0.81, 0.624, 8.245], [6.348, 6.304, 9.119], [2.934, 1.324, 11.824], [0.611, 6.806, 12.556], [2.168, 0.381, 9.135], [7.698, 5.417, 9.114], [9.546, 7.331, 12.93], [1.016, 7.22, 11.017], [0.075, 8.53, 15.126], [7.683, 4.604, 16.354], [7.576, 6.752, 17.41], [2.011, 0.91, 24.195], [2.098, 5.235, 20.494], [8.805, 9.049, 15.624], [3.76, 7.309, 24.627], [3.76, 10.116, 24.567], [7.259, 10.118, 24.575], [7.262, 2.059, 24.626], [3.761, 4.866, 24.573], [7.328, 6.327, 20.421], [6.974, 1.061, 20.321], [5.565, 9.05, 19.045], [9.001, 4.913, 22.619], [3.754, 0.95, 17.506], [9.01, 7.634, 22.811], [9.01, 0.912, 24.197], [5.509, 10.161, 22.614], [0.652, 8.79, 17.135], [3.737, 8.985, 20.987], [5.459, 10.332, 20.574], [9.118, 1.427, 19.169], [2.011, 6.16, 24.2], [2.867, 3.258, 16.236], [3.787, 1.01, 20.52], [9.0, 10.161, 22.613], [6.49, 1.818, 17.369], [7.258, 4.868, 24.581], [5.51, 4.912, 22.618], [5.512, 0.911, 24.199], [2.132, 9.476, 19.117], [7.368, 2.624, 19.072], [0.936, 1.308, 20.302], [3.76, 2.057, 24.625], [0.261, 3.497, 23.099], [0.254, 2.822, 19.078], [0.378, 7.974, 19.151], [2.008, 4.908, 22.617], [1.891, 3.929, 19.074], [3.762, 8.746, 23.096], [2.011, 2.382, 22.808], [5.511, 7.634, 22.814], [2.008, 10.157, 22.612], [2.261, 10.144, 17.094], [7.184, 7.799, 19.093], [0.258, 10.116, 24.565], [0.262, 7.309, 24.625], [0.101, 3.793, 20.947], [0.288, 6.444, 20.813], [0.261, 8.746, 23.095], [7.258, 9.088, 20.986], [7.261, 3.502, 23.102], [8.884, 10.36, 20.451], [7.262, 7.31, 24.628], [3.761, 3.497, 23.099], [8.932, 3.999, 18.889], [9.142, 5.287, 20.543], [0.262, 2.057, 24.624], [9.009, 6.163, 24.202], [5.513, 2.384, 22.813], [5.089, 4.142, 16.06], [3.782, 7.808, 19.186], [5.512, 6.162, 24.203], [9.011, 2.385, 22.811], [0.26, 4.867, 24.57], [1.959, 2.085, 12.829], [5.433, 4.997, 20.452], [3.843, 3.869, 21.0], [2.011, 7.631, 22.81], [9.676, 6.385, 18.657], [7.26, 8.751, 23.099], [5.33, 6.506, 18.625], [5.561, 9.624, 15.624], [2.616, 9.581, 15.266], [4.783, 2.253, 16.601], [2.027, 6.801, 18.993], [2.206, 0.068, 20.683], [1.354, 7.458, 13.801], [7.199, 3.729, 20.919], [3.458, 3.532, 13.945], [4.302, 5.252, 12.93], [4.258, 8.447, 15.346], [5.146, 6.768, 15.871], [7.543, 9.672, 13.091], [7.504, 0.013, 15.03], [5.93, 4.11, 18.621], [4.784, 1.802, 14.86], [5.399, 9.613, 11.497], [0.192, 3.982, 17.081], [8.91, 8.939, 19.04], [0.21, 10.371, 14.038], [10.003, 6.509, 15.784], [6.018, 5.504, 16.975], [9.255, 5.446, 17.01], [3.546, 8.443, 17.248], [8.799, 1.754, 14.624], [10.377, 1.684, 13.745]]}, "structure_after_r2SCAN": {"cell_angstrom": [10.5, 10.5, 30.0], "elements": "O Si O O O O O O O O O O O Si Si Si O O Si Si O O O O Si Si O Si Si O Si O Si O O O O Si O Si Si O O O Si O O O O O Si O O O O O O O Si O Si O Si O O Si Si Si Si O O O Hf O O Hf Hf O O O O O O O O O O O O Hf O O O Hf O Hf O O O O O O Hf O Hf O O Hf Hf Hf O O Hf O O O Hf Hf O O O O Hf O Hf Hf O Hf O Hf O Hf O O Hf Hf O O O Hf O O O Hf O O O Ta O Ta O O Y O Ta O O Y O O O O O O O Ta Ta O O Ta", "tags": "01100111000100001100110111110001100100111000001010010110000111100011001111121122222111212221111211212221112211212222112211212122112221122211121211111111111111111111111111", "positions_angstrom": [[9.02, 7.674, 6.254], [8.215, 6.895, 12.09], [4.294, 7.316, 20.743], [6.569, 7.898, 8.864], [5.704, 0.952, 7.905], [4.202, 8.495, 13.536], [6.712, 6.7, 12.708], [2.613, 1.511, 10.18], [7.184, 9.766, 6.316], [5.627, 4.313, 5.688], [6.888, 3.154, 7.572], [0.597, 5.326, 12.539], [9.786, 10.264, 6.213], [10.114, 6.482, 6.592], [3.222, 9.884, 6.534], [6.782, 3.162, 5.944], [8.579, 5.323, 11.884], [1.024, 3.166, 14.897], [4.653, 4.762, 6.953], [9.652, 3.538, 6.228], [5.574, 5.984, 10.509], [1.384, 2.266, 17.454], [3.261, 10.345, 8.086], [5.77, 2.631, 9.957], [5.668, 5.576, 12.084], [2.077, 7.898, 9.985], [1.718, 9.475, 9.848], [1.504, 3.513, 16.399], [9.175, 4.836, 8.85], [6.327, 1.685, 5.454], [5.993, 0.391, 6.381], [7.439, 10.153, 10.26], [3.928, 9.066, 12.041], [0.166, 2.249, 6.087], [3.303, 5.57, 6.529], [9.84, 2.966, 12.227], [5.41, 5.811, 7.919], [2.508, 6.942, 6.946], [3.416, 7.967, 10.959], [5.824, 2.614, 11.558], [7.782, 8.752, 9.548], [2.224, 7.022, 8.538], [3.272, 8.268, 6.453], [9.987, 6.098, 8.184], [8.67, 9.215, 6.744], [1.891, 0.118, 5.912], [8.291, 7.711, 10.689], [4.352, 3.371, 7.79], [6.733, 1.403, 12.103], [10.084, 5.055, 5.781], [0.534, 0.724, 6.616], [10.082, 4.389, 10.108], [1.067, 7.062, 6.234], [2.961, 10.377, 12.214], [6.264, 4.027, 12.145], [8.748, 9.251, 8.366], [8.274, 3.358, 5.372], [9.363, 3.619, 7.811], [5.638, 2.512, 8.378], [4.284, 2.306, 12.078], [6.772, 10.299, 11.717], [0.679, 10.182, 20.966], [9.936, 4.49, 11.703], [4.597, 10.316, 5.814], [0.81, 0.624, 8.245], [6.348, 6.304, 9.119], [2.914, 1.418, 11.78], [0.547, 7.008, 12.533], [2.168, 0.381, 9.135], [7.698, 5.417, 9.114], [9.495, 7.436, 12.923], [0.925, 7.285, 10.962], [0.512, 9.019, 15.139], [7.979, 5.445, 16.398], [8.035, 7.552, 17.59], [2.444, 1.907, 24.27], [2.531, 6.139, 20.537], [9.191, 9.414, 15.556], [4.193, 8.306, 24.701], [4.193, 11.113, 24.642], [7.692, 11.115, 24.65], [7.695, 3.056, 24.7], [4.194, 5.863, 24.647], [7.775, 7.302, 20.544], [7.404, 2.011, 20.508], [5.982, 10.02, 19.099], [9.434, 5.91, 22.694], [4.015, 1.654, 17.368], [9.442, 8.631, 22.886], [9.443, 1.909, 24.272], [5.942, 11.158, 22.688], [0.962, 9.479, 17.248], [4.161, 9.95, 21.06], [5.867, 11.299, 20.628], [9.498, 2.326, 19.256], [2.444, 7.158, 24.274], [3.043, 3.886, 16.094], [4.175, 1.933, 20.483], [9.432, 11.158, 22.688], [6.594, 2.776, 17.703], [7.691, 5.866, 24.655], [5.942, 5.91, 22.693], [5.945, 1.908, 24.273], [2.515, 10.346, 19.16], [7.743, 3.528, 19.208], [1.337, 2.22, 20.382], [4.193, 3.054, 24.7], [0.694, 4.494, 23.174], [0.664, 3.7, 19.133], [0.775, 8.817, 19.242], [2.441, 5.905, 22.691], [2.269, 4.843, 19.097], [4.195, 9.743, 23.171], [2.444, 3.379, 22.882], [5.944, 8.631, 22.888], [2.441, 11.154, 22.687], [2.519, 10.838, 17.102], [7.587, 8.729, 19.184], [0.691, 11.113, 24.639], [0.694, 8.306, 24.7], [0.531, 4.72, 21.01], [0.701, 7.369, 20.912], [0.694, 9.743, 23.17], [7.664, 10.033, 21.053], [7.694, 4.499, 23.177], [9.311, 11.272, 20.528], [7.695, 8.307, 24.702], [4.194, 4.494, 23.174], [9.35, 4.877, 18.952], [9.564, 6.193, 20.608], [0.695, 3.054, 24.699], [9.442, 7.16, 24.277], [5.946, 3.381, 22.888], [5.177, 5.01, 16.701], [4.192, 8.748, 19.262], [5.944, 7.159, 24.278], [9.444, 3.382, 22.886], [0.692, 5.864, 24.645], [1.942, 2.282, 12.717], [5.887, 6.017, 20.57], [4.276, 4.847, 21.061], [2.443, 8.628, 22.884], [10.158, 7.186, 18.731], [7.693, 9.748, 23.174], [5.756, 7.49, 18.723], [5.685, 10.367, 15.256], [2.664, 10.046, 15.276], [4.994, 3.079, 16.64], [2.468, 7.693, 19.092], [2.607, 0.97, 20.721], [1.356, 7.816, 13.652], [7.678, 4.692, 21.048], [3.386, 3.766, 13.793], [4.279, 5.436, 12.873], [4.476, 9.058, 15.338], [5.564, 7.576, 15.942], [7.569, 9.6, 12.89], [7.818, 0.168, 14.685], [6.552, 5.185, 18.844], [5.14, 2.78, 14.863], [5.287, 9.718, 11.48], [0.46, 4.589, 17.07], [9.329, 9.825, 19.137], [0.309, 10.708, 13.846], [10.515, 7.091, 15.92], [6.402, 6.345, 17.13], [9.591, 6.189, 17.146], [3.928, 9.268, 17.277], [8.961, 2.032, 14.693], [10.509, 2.022, 13.734]]}, "run_times": ["melt and quench of 2 cells with the learned potential PET-MAD, 64 runs (170 atoms): 2,291 to 6,774 s each on 4 vCPUs (AMD EPYC, Intel Xeon).", "r²SCAN relaxation, 128 runs (170 atoms): 118 to 1,296 s each on 16 vCPUs (AMD EPYC, Intel Xeon).", "HSE06 single point, 4 runs (170 atoms): 442 to 1,157 s each on 16 vCPUs (AMD EPYC)."]}